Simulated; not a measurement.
{"series": "Zr(N(CH3)2)4* + H* → Zr(N(CH3)2)3* + HN(CH3)2*, on the clean faces of conductors", "what_changes": "the face", "about": "These values are gathered from the members' own records, and the series may have further members that aren't given here. A pair of members is compared in the methods that have both. The methods disagree on it if two put it in opposite orders, each by more than any stated margin, and it's otherwise too close to tell if one is within that margin. Signs are counted likewise. A percentage is null where the mean size is within the margin. Agreement between methods doesn't show that they're right.", "quantities": [{"quantity": "the reaction's energy, in eV", "methods_and_checks": ["Plane-wave PAW DFT. rev-vdW-DF2 made the structures and vibrations, from starts that learned potentials proposed, and r²SCAN+rVV10, optB88-vdW and RPBE are single points on those structures. optB88-vdW is close kin to rev-vdW-DF2, so their agreement shows little, and RPBE has no dispersion, so it binds large fragments too weakly. A star marks what is adsorbed. Each fragment is alone in its cell on a clean face, where a film that grows is crowded and rough. Energies are electronic, with no zero-point energy unless they say so. Against 9 binding energies of H, O and small molecules on Ru, Rh and Ir, derived from measurements, the mean absolute error was 0.33 eV (29% of the mean size) in rev-vdW-DF2, 0.49 (43%) in r²SCAN+rVV10, 0.33 (29%) in optB88-vdW and 0.29 (25%) in RPBE. In rev-vdW-DF2, all of them were too strong. RPBE's error is mostly that of NH₃ and two alkanes, which it binds too weakly or not at all. In rev-vdW-DF2, 7 differences between them of over 0.2 eV (0.61 on average) were 25% off, and 100% had the right sign. So rev-vdW-DF2 missed our pass mark (0.2 eV and 25%, with differences under 50% off and 85% right in sign). Trends between faces are barely tested. No measured case had a halogen, a precursor or a large ligand, or was on Mo or a compound. In all 26 whole reactions that were checked against tabulated enthalpies (of metal halides, carbonyls and RuO₄), all four methods put the way from the gaseous precursor to the film too far uphill, by a mean 1.6 to 1.9 eV a molecule (47% to 57% of the mean size). Their spread doesn't show this error, and how it's shared among the steps is unknown."], "members": [{"member": "D0₂₃-ZrAl₃(110)", "rev-vdW-DF2": -0.47, "r²SCAN+rVV10": -0.53, "optB88-vdW": -0.34, "RPBE": -0.83}, {"member": "ZrSi₂(021)", "rev-vdW-DF2": -0.09, "r²SCAN+rVV10": -0.06, "optB88-vdW": 0.04, "RPBE": -0.21}], "agreement": {"margin": 0.05, "all methods but RPBE": {"on_each_member's_sign": {"agree": 1, "disagree": 0, "too_close_to_tell": 1}, "on_each_pair's_order": {"agree": 1, "disagree": 0}}, "all methods": {"on_each_member's_sign": {"agree": 1, "disagree": 0, "too_close_to_tell": 1}, "on_each_pair's_order": {"agree": 1, "disagree": 0}}, "r²SCAN+rVV10 against rev-vdW-DF2": {"on_each_member's_sign": {"agree": 2, "disagree": 0}, "on_each_pair's_order": {"agree": 1, "disagree": 0}, "mean_difference": -0.015, "mean_absolute_difference_as_percent_of_the_mean_size": 16.1, "mean_absolute_difference_in_changes_between_members_as_percent_of_their_mean_size": 23.7}, "optB88-vdW against rev-vdW-DF2": {"on_each_member's_sign": {"agree": 1, "disagree": 0, "too_close_to_tell": 1}, "on_each_pair's_order": {"agree": 1, "disagree": 0}, "mean_difference": 0.13, "mean_absolute_difference_as_percent_of_the_mean_size": 46.4, "mean_absolute_difference_in_changes_between_members_as_percent_of_their_mean_size": 0.0}, "RPBE against rev-vdW-DF2": {"on_each_member's_sign": {"agree": 2, "disagree": 0}, "on_each_pair's_order": {"agree": 1, "disagree": 0}, "mean_difference": -0.24, "mean_absolute_difference_as_percent_of_the_mean_size": 85.7, "mean_absolute_difference_in_changes_between_members_as_percent_of_their_mean_size": 63.2}}}, {"quantity": "the barrier, as the rise from the reactants to the highest of them, the top and the products, in eV", "methods_and_checks": ["Plane-wave PAW DFT. rev-vdW-DF2 made the structures and vibrations, from starts that learned potentials proposed, and r²SCAN+rVV10, optB88-vdW and RPBE are single points on those structures. optB88-vdW is close kin to rev-vdW-DF2, so their agreement shows little, and RPBE has no dispersion, so it binds large fragments too weakly. A star marks what is adsorbed. Each fragment is alone in its cell on a clean face, where a film that grows is crowded and rough. Energies are electronic, with no zero-point energy unless they say so. Against 15 barriers of small molecules on Ru, Rh, Ir and NiAl, derived from measurements (three are those of functionals that match molecular beams, one of them RPBE), the mean absolute error was 0.41 eV (46% of the mean size) in rev-vdW-DF2, 0.50 (55%) in r²SCAN+rVV10, 0.35 (39%) in optB88-vdW and 0.16 (18%) in RPBE. On average rev-vdW-DF2 put the 7 from the gas 0.56 eV (77%) too low, the 5 splittings on the surface 0.29 eV (31%) too low and the 3 recombinations 0.28 eV (22%) too high. In rev-vdW-DF2, 29 differences between them of over 0.2 eV (0.87 on average) were 58% off, and 86% had the right sign. So rev-vdW-DF2 missed our pass mark (0.2 eV and 25%, with differences under 50% off and 85% right in sign). RPBE met it. Trends between faces are barely tested. No measured case had a halogen, a precursor or a large ligand, or was on Mo or a silicide. In all 26 whole reactions that were checked against tabulated enthalpies (of metal halides, carbonyls and RuO₄), all four methods put the way from the gaseous precursor to the film too far uphill, by a mean 1.6 to 1.9 eV a molecule (47% to 57% of the mean size). Their spread doesn't show this error, and how it's shared among the steps is unknown."], "members": [{"member": "D0₂₃-ZrAl₃(110)", "rev-vdW-DF2": 1.24, "r²SCAN+rVV10": 1.3, "optB88-vdW": 1.36, "RPBE": 1.3}, {"member": "ZrSi₂(021)", "rev-vdW-DF2": 1.44, "r²SCAN+rVV10": 1.58, "optB88-vdW": 1.39, "RPBE": 1.03}], "agreement": {"margin": 0.05, "all methods but RPBE": {"on_each_member's_sign": {"agree": 2, "disagree": 0}, "on_each_pair's_order": {"agree": 0, "disagree": 0, "too_close_to_tell": 1}}, "all methods": {"on_each_member's_sign": {"agree": 2, "disagree": 0}, "on_each_pair's_order": {"agree": 0, "disagree": 1}}, "r²SCAN+rVV10 against rev-vdW-DF2": {"on_each_member's_sign": {"agree": 2, "disagree": 0}, "on_each_pair's_order": {"agree": 1, "disagree": 0}, "mean_difference": 0.1, "mean_absolute_difference_as_percent_of_the_mean_size": 7.5, "mean_absolute_difference_in_changes_between_members_as_percent_of_their_mean_size": 40.0}, "optB88-vdW against rev-vdW-DF2": {"on_each_member's_sign": {"agree": 2, "disagree": 0}, "on_each_pair's_order": {"agree": 0, "disagree": 0, "too_close_to_tell": 1}, "mean_difference": 0.035, "mean_absolute_difference_as_percent_of_the_mean_size": 6.3, "mean_absolute_difference_in_changes_between_members_as_percent_of_their_mean_size": 85.0}, "RPBE against rev-vdW-DF2": {"on_each_member's_sign": {"agree": 2, "disagree": 0}, "on_each_pair's_order": {"agree": 0, "disagree": 1}, "mean_difference": -0.175, "mean_absolute_difference_as_percent_of_the_mean_size": 17.5, "mean_absolute_difference_in_changes_between_members_as_percent_of_their_mean_size": 235.0}}}]}